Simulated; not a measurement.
{"material": "amorphous SiO₂/largely crystalline HfO₂ with an oxide layer of 75% Lu and 25% Ge", "family": "dipole layers between amorphous silica and largely crystalline hafnia", "design": {"dopant": "Ge", "codopant": "Lu", "share": 75}, "added_cations_1e14_per_cm2": {"Ge": 1.81, "Lu": 5.44}, "method": "Learned potentials made this structure. NEP89 quenched the two films, and PET-MAD relaxed them, and then, with every mass set to 25 u, melted the middle of the stack at 5000 K, held it at 3200 K for 4.5 ps, cooled it to 1400 K in 9 ps and then to 100 K, and relaxed it. r²SCAN at 500 eV (PAW, Γ point, dipole correction) then relaxed it for up to 12 steps, towards 0.12 eV/Å. Atoms tagged 0 stayed where the potentials put them, and those tagged 2 moved as one body. The undoped stacks' and crystalline oxides' values were calculated beforehand in the DFT code, with the same PAW files. A threshold shift is the vacuum step of a blank, which is the same stack with a layer of HfO₂, less this stack's.", "check_against_measurements": "This method missed its check: for six elements, differences between mean shifts were 0.32 V off, where 0.25 was allowed and predicting no change gives 0.44. That supports a large change's direction, and not its size. The other quantities are unchecked. No measured shift was compared for Ge. No measured shift was compared for Lu.", "limits": "There is no silicon channel, gate metal or fixed charge, and the layer was put at the interface by hand. The potentials have no explicit long-range electrostatics. PET-MAD's energies favour large dipoles more than r²SCAN's do, so it probably exaggerates differences between layers. The slab's free faces can set its gap. The melt's height is fixed by an assumed volume for each oxide, which the added thickness mostly repeats.", "note": "This is one small glass. Its step scatters from glass to glass by 0.6 to 1.2 V, depending on the layer, so only the mean of many is a prediction. A state's shares are as the DFT code divides it among the atoms, and another division would give other shares.", "zero_of_the_shifts": "The blank only adds HfO₂ to HfO₂, which should shift nothing, yet its vacuum step lies 0.26 ± 0.05 V from that of the stack with no layer, for an unknown cause. So the zero of these shifts is unsure by about that much, and those from the blank were mostly more negative than the measured ones. This layer's mean shift is negative from the blank and positive from the stack with no layer, so the calculation doesn't show which way it moves a threshold.", "threshold_shift_of_all_cells_V": {"mean": -0.256, "standard_error": 0.082, "cells": 127, "mean_from_the_stack_with_no_layer": 0.015}, "r2SCAN": {"vacuum_step_hafnia_less_silica_eV": -0.318, "slab_gap_eV": 3.446, "highest_filled_state_shares": {"Si": 0.0, "O": 0.94, "Hf": 0.06, "Lu": 0.0, "Ge": 0.0}, "lowest_empty_state_shares": {"Si": 0.02, "O": 0.53, "Hf": 0.36, "Lu": 0.06, "Ge": 0.04}, "threshold_shift_V": -0.842, "largest_force_left_eV_per_angstrom": 0.107, "dopants": {"Ge": {"effective_coordination_number": 3.95, "oxygen_bond_angstrom": 1.763, "share_of_its_oxygens_on_Si": 0.0, "share_of_its_oxygens_on_Hf": 1.0}, "Lu": {"effective_coordination_number": 5.53, "oxygen_bond_angstrom": 2.222, "share_of_its_oxygens_on_Si": 0.46, "share_of_its_oxygens_on_Hf": 0.65}}, "Si_O_Si_bridges": 43, "oxygens_on_one_Si": 10, "O_O_bonds": 0}, "structure_from_the_learned_potentials": {"cell_angstrom": [10.5, 10.5, 30.0], "elements": "Si Si O O Si O Si O Si Si O O O O O O Si O O Si O O Si O O O O O Si O O O O Si O O Si Si O O Si O Si Si O O Si Si O O O O O O Si O O O O O O O Si O O Si O Si Si O O Si O O O O O O Hf O Hf O O O Hf O O O O O O O Hf O O Hf O O O Hf O Hf Hf Hf Hf O Hf O Hf Hf O Hf O O O O O Hf O O Hf Hf O O Hf Hf O O O O O O O O O Hf Hf O O O Hf O Hf Hf O O O Lu Lu O O O O O O Lu O Ge Ge Lu Lu Lu O O O", "tags": "010100001110000111011110010011111110011000011100010101100011100111101110222111122111211111221222111121221221211221212112212121111211122211211112111111111111111111111", "positions_angstrom": [[4.026, 0.804, 6.448], [6.753, 2.318, 12.487], [7.85, 9.579, 5.602], [7.969, 6.544, 10.066], [6.425, 9.243, 6.36], [7.815, 1.216, 8.816], [9.622, 6.257, 6.277], [5.628, 2.714, 9.095], [0.075, 5.017, 11.771], [1.647, 1.788, 11.505], [10.174, 1.19, 14.503], [0.784, 2.546, 5.757], [5.471, 4.987, 5.808], [0.204, 5.222, 5.577], [9.85, 6.064, 7.896], [5.813, 5.051, 10.044], [7.21, 2.561, 9.427], [1.996, 9.697, 9.647], [6.724, 6.075, 7.869], [7.182, 5.415, 9.236], [10.335, 4.576, 10.16], [3.428, 4.123, 10.331], [9.601, 1.588, 13.046], [9.876, 7.841, 5.93], [8.093, 5.905, 5.768], [8.169, 2.399, 13.392], [2.8, 4.302, 5.696], [1.184, 4.244, 7.77], [8.286, 6.692, 11.653], [10.416, 9.051, 11.122], [1.748, 6.103, 9.473], [1.969, 1.768, 9.886], [7.343, 5.666, 12.427], [4.71, 4.04, 9.379], [7.9, 3.96, 8.944], [3.598, 0.368, 7.982], [8.024, 10.09, 8.726], [2.702, 5.569, 10.737], [8.082, 8.197, 12.251], [4.524, 2.376, 6.292], [1.084, 0.961, 6.06], [5.212, 10.276, 5.976], [9.383, 9.387, 6.172], [5.506, 0.109, 14.04], [6.12, 0.868, 12.725], [2.018, 9.266, 14.768], [1.238, 4.073, 6.158], [2.177, 0.593, 8.77], [4.113, 4.438, 7.949], [3.887, 6.435, 11.337], [6.049, 7.687, 5.961], [1.668, 5.189, 11.942], [2.629, 0.649, 5.58], [8.085, 9.681, 10.249], [8.919, 9.4, 11.576], [6.734, 9.429, 7.962], [9.28, 9.691, 7.777], [1.032, 0.646, 7.648], [7.365, 2.454, 11.025], [0.028, 2.07, 11.814], [2.304, 8.42, 12.116], [10.432, 10.447, 5.479], [4.257, 4.004, 6.392], [8.926, 0.09, 12.686], [5.788, 3.487, 13.015], [1.484, 9.422, 11.153], [6.36, 6.015, 14.713], [0.467, 5.274, 8.79], [3.021, 8.887, 13.498], [9.862, 6.477, 11.856], [10.11, 9.919, 16.765], [6.55, 6.152, 6.275], [5.498, 9.776, 23.709], [7.964, 8.357, 22.367], [2.948, 9.9, 23.822], [5.222, 1.307, 15.141], [6.903, 5.93, 17.263], [0.282, 1.213, 21.893], [1.0, 4.39, 15.998], [10.471, 9.927, 23.865], [9.8, 1.353, 23.512], [2.78, 0.764, 17.567], [0.17, 8.098, 21.791], [9.644, 8.337, 18.866], [9.567, 4.69, 23.38], [8.692, 8.027, 15.686], [4.103, 10.1, 13.412], [1.325, 6.652, 19.984], [9.409, 4.089, 19.23], [0.027, 5.116, 21.591], [3.059, 6.557, 23.75], [7.988, 4.505, 22.196], [2.741, 2.842, 18.221], [0.563, 3.016, 23.659], [8.432, 6.383, 23.84], [6.719, 9.961, 22.139], [0.573, 2.43, 17.492], [4.369, 9.199, 16.344], [5.507, 4.831, 21.727], [2.26, 8.36, 19.495], [5.527, 1.301, 21.904], [6.114, 7.872, 19.531], [4.203, 8.239, 23.261], [1.893, 3.012, 22.133], [8.242, 4.556, 17.489], [2.716, 8.266, 21.846], [1.604, 9.963, 22.216], [7.195, 9.706, 20.134], [4.255, 1.053, 23.513], [9.785, 6.248, 19.888], [9.69, 6.069, 17.863], [9.625, 8.032, 23.417], [0.372, 6.443, 23.721], [1.786, 8.344, 17.534], [2.793, 4.804, 21.906], [1.375, 2.83, 19.957], [5.78, 1.743, 24.521], [2.888, 7.62, 15.935], [5.49, 8.137, 21.525], [8.65, 2.963, 24.221], [6.929, 6.331, 22.323], [10.255, 7.803, 16.93], [8.038, 0.873, 22.792], [9.298, 1.179, 19.306], [4.322, 4.94, 23.415], [5.269, 4.968, 16.114], [6.918, 8.672, 17.876], [5.36, 0.807, 18.287], [6.811, 3.374, 18.523], [3.479, 3.017, 23.584], [1.697, 0.257, 12.032], [4.472, 3.245, 16.972], [4.196, 8.919, 19.071], [5.551, 6.769, 23.697], [2.733, 1.148, 21.992], [1.686, 6.467, 22.152], [5.478, 4.355, 19.791], [1.552, 9.943, 20.166], [6.011, 4.296, 24.201], [3.916, 3.286, 19.72], [6.222, 1.99, 16.97], [6.577, 9.549, 14.6], [8.453, 10.017, 18.583], [6.84, 2.81, 23.282], [9.967, 4.269, 13.062], [4.414, 6.642, 16.686], [5.046, 6.17, 19.329], [1.166, 0.742, 16.044], [3.736, 2.738, 14.12], [4.006, 4.754, 14.54], [7.706, 6.596, 20.291], [1.151, 6.476, 15.749], [9.492, 4.345, 15.881], [7.763, 0.67, 16.843], [1.968, 2.748, 15.329], [5.114, 5.732, 12.884], [2.657, 2.588, 12.403], [4.185, 10.171, 17.77], [10.33, 2.551, 19.151], [6.407, 7.827, 15.991], [8.635, 10.125, 15.163], [8.118, 4.543, 14.145], [2.096, 4.584, 17.57], [7.008, 3.63, 15.92], [3.812, 7.568, 14.064]]}, "structure_after_r2SCAN": {"cell_angstrom": [10.5, 10.5, 30.0], "elements": "Si Si O O Si O Si O Si Si O O O O O O Si O O Si O O Si O O O O O Si O O O O Si O O Si Si O O Si O Si Si O O Si Si O O O O O O Si O O O O O O O Si O O Si O Si Si O O Si O O O O O O Hf O Hf O O O Hf O O O O O O O Hf O O Hf O O O Hf O Hf Hf Hf Hf O Hf O Hf Hf O Hf O O O O O Hf O O Hf Hf O O Hf Hf O O O O O O O O O Hf Hf O O O Hf O Hf Hf O O O Lu Lu O O O O O O Lu O Ge Ge Lu Lu Lu O O O", "tags": "010100001110000111011110010011111110011000011100010101100011100111101110222111122111211111221222111121221221211221212112212121111211122211211112111111111111111111111", "positions_angstrom": [[4.026, 0.804, 6.448], [6.804, 2.203, 12.492], [7.85, 9.579, 5.602], [7.965, 6.511, 10.083], [6.425, 9.243, 6.36], [7.815, 1.216, 8.816], [9.622, 6.257, 6.277], [5.628, 2.714, 9.095], [0.035, 4.927, 11.742], [1.701, 1.707, 11.53], [10.253, 1.027, 14.488], [0.784, 2.546, 5.757], [5.471, 4.987, 5.808], [0.204, 5.222, 5.577], [9.85, 6.064, 7.896], [5.792, 5.047, 10.038], [7.207, 2.555, 9.432], [2.026, 9.674, 9.608], [6.724, 6.075, 7.869], [7.166, 5.406, 9.237], [10.314, 4.536, 10.123], [3.406, 4.044, 10.31], [9.666, 1.482, 13.06], [9.876, 7.841, 5.93], [8.093, 5.905, 5.768], [8.208, 2.24, 13.407], [2.8, 4.302, 5.696], [1.184, 4.244, 7.77], [8.295, 6.636, 11.669], [10.454, 8.965, 11.044], [1.745, 6.073, 9.506], [1.976, 1.738, 9.906], [7.328, 5.654, 12.466], [4.701, 4.025, 9.377], [7.888, 3.956, 8.948], [3.598, 0.368, 7.982], [8.024, 10.09, 8.726], [2.679, 5.473, 10.759], [8.14, 8.153, 12.239], [4.524, 2.376, 6.292], [1.084, 0.961, 6.06], [5.212, 10.276, 5.976], [9.383, 9.387, 6.172], [5.548, -0.049, 13.96], [6.143, 0.753, 12.658], [2.05, 9.018, 14.691], [1.238, 4.073, 6.158], [2.177, 0.593, 8.77], [4.113, 4.438, 7.949], [3.868, 6.304, 11.387], [6.049, 7.687, 5.961], [1.631, 5.046, 11.935], [2.629, 0.649, 5.58], [8.098, 9.659, 10.239], [8.972, 9.329, 11.524], [6.734, 9.429, 7.962], [9.28, 9.691, 7.777], [1.032, 0.646, 7.648], [7.38, 2.435, 11.03], [0.097, 2.015, 11.853], [2.341, 8.316, 12.034], [10.432, 10.447, 5.479], [4.257, 4.004, 6.392], [9.008, 0.0, 12.645], [5.879, 3.377, 13.084], [1.521, 9.346, 11.103], [6.38, 5.805, 14.798], [0.467, 5.274, 8.79], [3.076, 8.703, 13.429], [9.872, 6.408, 11.852], [10.207, 9.611, 16.621], [6.55, 6.152, 6.275], [5.587, 9.174, 23.591], [8.052, 7.755, 22.248], [3.037, 9.298, 23.704], [5.269, 1.121, 15.089], [6.851, 5.724, 17.461], [0.379, 0.596, 21.783], [0.985, 4.103, 16.062], [10.56, 9.326, 23.747], [9.888, 0.751, 23.394], [2.86, 0.438, 17.528], [0.102, 7.334, 21.568], [9.608, 8.06, 18.734], [9.656, 4.089, 23.261], [8.695, 7.76, 15.626], [4.147, 9.922, 13.348], [1.468, 6.109, 19.859], [9.48, 3.731, 19.15], [0.12, 4.544, 21.481], [3.148, 5.955, 23.632], [8.077, 3.903, 22.077], [2.743, 2.481, 18.184], [0.652, 2.414, 23.54], [8.521, 5.781, 23.722], [6.808, 9.359, 22.021], [0.586, 2.092, 17.434], [4.39, 8.974, 16.224], [5.59, 4.256, 21.599], [2.491, 7.773, 19.378], [5.616, 0.699, 21.785], [6.235, 7.297, 19.34], [4.292, 7.638, 23.142], [1.982, 2.41, 22.015], [8.258, 4.34, 17.524], [2.804, 7.664, 21.728], [1.693, 9.361, 22.098], [7.25, 9.163, 20.041], [4.344, 0.451, 23.395], [9.933, 5.845, 19.905], [9.773, 5.771, 17.852], [9.714, 7.43, 23.299], [0.461, 5.841, 23.603], [1.837, 7.962, 17.474], [2.882, 4.203, 21.787], [1.377, 2.344, 19.896], [5.869, 1.142, 24.403], [2.881, 7.328, 15.833], [5.573, 7.541, 21.38], [8.739, 2.361, 24.103], [7.018, 5.73, 22.204], [10.266, 7.514, 16.876], [8.127, 0.271, 22.673], [9.26, 0.825, 19.242], [4.411, 4.338, 23.296], [5.274, 4.778, 16.219], [6.892, 8.39, 17.755], [5.478, 0.486, 18.192], [6.899, 3.02, 18.499], [3.568, 2.415, 23.465], [1.721, 0.162, 12.014], [4.535, 3.02, 17.043], [4.344, 8.548, 18.969], [5.64, 6.167, 23.578], [2.822, 0.546, 21.873], [1.775, 5.865, 22.034], [5.425, 3.888, 19.665], [1.639, 9.269, 20.078], [6.1, 3.694, 24.082], [3.915, 2.735, 19.72], [6.308, 1.721, 16.908], [6.621, 9.377, 14.48], [8.41, 9.667, 18.497], [6.929, 2.208, 23.163], [9.872, 4.178, 12.997], [4.411, 6.483, 16.694], [4.9, 5.718, 19.3], [1.25, 0.43, 15.984], [3.79, 2.595, 14.169], [4.02, 4.606, 14.618], [7.764, 6.054, 20.171], [1.178, 6.15, 15.69], [9.465, 4.114, 15.879], [7.814, 0.392, 16.703], [2.044, 2.513, 15.377], [5.112, 5.614, 12.937], [2.752, 2.466, 12.422], [4.28, 9.846, 17.728], [10.322, 2.166, 19.079], [6.362, 7.682, 15.874], [8.72, 9.862, 15.052], [8.083, 4.402, 14.163], [2.103, 4.267, 17.618], [6.997, 3.468, 15.952], [3.886, 7.381, 13.973]]}, "run_times": ["melt and quench of 2 cells with the learned potential PET-MAD, 64 runs (165 atoms): 2,014 to 6,081 s each on 4 vCPUs (AMD EPYC, Intel Xeon).", "r²SCAN relaxation, 128 runs (165 atoms): 111 to 1,196 s each on 16 vCPUs (AMD EPYC, Intel Xeon).", "HSE06 single point, 4 runs (165 atoms): 721 to 975 s each on 16 vCPUs (AMD EPYC, Intel Xeon)."]}